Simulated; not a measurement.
{"property": "how strain changes a hop's barrier", "host": "diamond", "formula": "C", "defect": "an interstitial As", "symbol": "As_i", "method": "Plane-wave PAW DFT, in a supercell of 256 sites with one k-point away from Γ, Gaussian smearing of 0.01 eV and no symmetry, at 0 K and without vibrations, dispersion or spin–orbit coupling. The starts are the lowest form and the highest saddle of the lowest path for long-range travel that a search with elastic bands had found in r²SCAN, without strain and with an older build. r²SCAN relaxed the atoms to 0.005 eV/Å without strain, and to 0.01 at each strain of the series. The saddle, to twice those forces, came from a minimum-mode search that tested its curvature and order once but not its ends, and was mostly followed by relaxations across that mode and our own Newton steps along it. HSE06 and PBEsol each moved the atoms again, without strain. Each method has its own lattice and elastic constants, and its cutoff's middle is 450 eV in r²SCAN, 390 eV in HSE06 and 390 eV in PBEsol. Each relaxed cell was searched for lower electronic states, with an open shell's net spin held. A strained one starts from the unstrained structure and magnetic order, so another form may come lower under strain. Dipoles come from the stress less the perfect supercell's, averaged over the defect's own symmetry. Charged formation energies have Kumagai and Oba's correction, with r²SCAN's static permittivity and its slope in the strain. Their dipoles take the band edge's own slope, in place of the program's estimated offset. A barrier is a plain difference of energies.", "known_error": "This kind missed its check against measurements. The main methods missed five measured migration volumes, all small, by 93% of their mean size on average. Only one was in a host with a gap, germanium, where r²SCAN has the right sign but over twice the size. No saddle's anisotropy was checked. A migration volume can depend on the supercell's size, mostly in oxides and Ge. In r²SCAN a larger supercell changed 13 of 77 migration volumes by over 10% and 0.5 Å³, with a median of 19% among those. Ten of them were among the 32 in oxides, and two among the five in Ge.", "definitions": "Strain and stress are positive in tension. The conventional cell's a lies along x and its b in the plane of x and y, and tensors are listed as xx, yy, zz, yz, xz and xy. The elastic dipole is minus the formation energy's slope in the strain, with the atoms' chemical potentials fixed. The relaxation volume is that energy's slope in the pressure, where 1 Å³ is 6.24 meV/GPa. It's the crystal's change of volume at a fixed number of sites. An atom's listed neighbours are only its nearest, and may leave out bonds that are over about a tenth longer. A charged defect's values depend on where its electrons go, and have the Fermi level tied to the valence band's top unless they name the conduction band. Where a strain splits either edge, dipoles and slopes take its mean. The barrier is the saddle's energy over the lowest form's, which needn't lie beside it, and leaves out the defect's formation. The migration dipole is the saddle's less the mean over the lowest form's orientations, and a positive migration volume means that pressure raises the barrier. Under biaxial strain the crystal is a film on the named plane with a free face, and under uniaxial stress a bar along the named direction with free sides, both by linear elasticity. Slopes are for the printed orientation under each equivalent plane or direction. The series takes at each sign the one that lowers the energy most, as if the defect could turn, and does so for the form and the saddle separately, so it gives the easiest copy of this hop, which needn't be enough for long-range travel. The barrier's slopes hold only while a strain splits the lowest form's orientations by less than kT.", "notes": ["In its lowest form the added As has taken a site of C, and the lattice nearby has made room for the C that it ousted.", "By the search, a change of spin on the way could lower the barrier.", "This charge needn't be the stable one at a given Fermi level."], "host_crystal": {"space_group": "Fd-3m", "a_b_c_Å": {"r²SCAN": [3.56, 3.56, 3.56], "HSE06": [3.545, 3.545, 3.545], "PBEsol": [3.554, 3.554, 3.554]}, "volume_per_atom_Å3": {"r²SCAN": 5.64, "HSE06": 5.57, "PBEsol": 5.61}, "bulk_modulus_GPa": {"r²SCAN": 451, "HSE06": 471, "PBEsol": 451}, "elastic_constants_in_r²SCAN_GPa": {"C11": 1113, "C12": 120, "C44": 588}, "band_gap_eV": {"r²SCAN": 4.36, "HSE06": 5.33, "PBEsol": 4.03}, "gap_under_pressure_meV_per_GPa": {"r²SCAN": 5.1, "HSE06": 5.3, "PBEsol": 5.0}}, "lowest_form": {"charge": 1, "net_spin_μB": 2, "structure_in_r²SCAN": {"point_group_within_0.04_Å": "m", "in_words": "One As has 4 C at 1.78 to 1.81 Å, and lies on a site of C, which in the perfect crystal has 4 neighbours at a mean 1.54 Å. One C has 3 C at 1.31 to 1.43 Å, and lies 0.63 Å from a site of C, which in the perfect crystal has 4 neighbours at a mean 1.54 Å. One C has 3 C at 1.31 to 1.39 Å, and lies 0.68 Å from a site of C, which in the perfect crystal has 4 neighbours at a mean 1.54 Å. The host's other largest moves are C by 0.43 Å. The largest moments, in μB, are 0.52 on C, 0.47 on C and 0.12 on C.", "nearest_atoms_Å": ["As -0.02 1.12 1.12", "C -0.64 -0.48 -0.48", "C 0.65 -0.64 -0.64", "C 1.10 -1.56 -1.56", "C 1.29 0.23 0.23", "C -1.13 0.39 -1.50", "C -1.13 -1.50 0.39", "C -1.05 2.22 0.17", "C -1.05 0.17 2.22", "C 0.99 2.19 2.19"]}, "Bader_charges_and_volumes_in_r²SCAN": "As +1.62 e and 8.2 Å³; C -0.17 e and 5.6 Å³; C -0.05 e and 5.4 Å³", "elastic_dipole_eV": {"r²SCAN": [91.8, 45.3, 45.3, -2.4, -4.6, -4.6], "HSE06": [92.1, 46.3, 46.3, -2.3, -4.6, -4.6], "PBEsol": [88.1, 44.7, 44.7, -2.6, -5.0, -5.0]}, "relaxation_volume_Å3": {"r²SCAN": 21.6, "HSE06": 21.0, "PBEsol": 21.0}, "relaxation_volume_with_the_Fermi_level_at_the_conduction_band_Å3": {"r²SCAN": 22.4, "HSE06": 21.8, "PBEsol": 21.8}}, "saddle": {"charge": 1, "net_spin_μB": 2, "structure_in_r²SCAN": {"point_group_within_0.04_Å": "1", "in_words": "One As lies between the sites, with 3 C at 1.63 to 1.74 Å and 1 C at 1.91 Å. One C lies between the sites, with 2 C at 1.40 Å and 1 As at 1.63 Å. A site of C, which in the perfect crystal has 4 neighbours at a mean 1.54 Å, is empty, with 4 C at 1.73 to 2.01 Å from its middle. The host's other largest moves are C by 0.55 Å, C by 0.37 Å and C by 0.33 Å. The largest moments, in μB, are 0.50 on C, 0.31 on C and 0.30 on As.", "nearest_atoms_Å": ["C 0.80 0.10 -0.02", "As -0.80 -0.21 0.07", "C 1.11 1.06 -0.98", "C 1.20 -0.84 0.93", "C -1.07 -0.86 -1.45", "C -1.15 1.21 1.01", "C -1.90 -1.77 0.08"]}, "Bader_charges_and_volumes_in_r²SCAN": "As +1.74 e and 7.2 Å³; C -0.63 e and 6.3 Å³", "elastic_dipole_eV": {"r²SCAN": [83.0, 42.2, 63.5, 1.7, -0.6, -4.9], "HSE06": [83.0, 42.5, 64.1, 1.7, -0.2, -5.4], "PBEsol": [79.3, 41.3, 62.1, 1.5, -0.4, -5.2]}, "relaxation_volume_Å3": {"r²SCAN": 22.4, "HSE06": 21.5, "PBEsol": 21.6}, "relaxation_volume_with_the_Fermi_level_at_the_conduction_band_Å3": {"r²SCAN": 23.2, "HSE06": 22.4, "PBEsol": 22.4}}, "hop": {"largest_moves_between_its_ends": "C by (0.5, 0.2, -0.8) Å and As by (0.7, -0.1, 0.5) Å", "barrier_eV": {"r²SCAN": 8.33, "HSE06": 8.4, "PBEsol": 7.71}, "migration_dipole_eV": {"r²SCAN": [22.2, -18.6, 2.7, 1.7, -0.6, -4.9], "HSE06": [21.4, -19.1, 2.5, 1.7, -0.2, -5.4], "PBEsol": [20.1, -17.9, 3.0, 1.5, -0.4, -5.2]}, "migration_volume_Å3": {"r²SCAN": 0.8, "HSE06": 0.6, "PBEsol": 0.6}, "slopes_of_the_barrier": {"meV_per_%_of_biaxial_strain": {"(0 0 1)": {"r²SCAN": -31, "HSE06": -17, "PBEsol": -15}, "(0 1 0)": {"r²SCAN": -289, "HSE06": -285, "PBEsol": -278}, "(1 0 0)": {"r²SCAN": 206, "HSE06": 217, "PBEsol": 201}}, "meV_per_%_of_strain_under_uniaxial_stress": {"[1 1 0]": {"r²SCAN": 35, "HSE06": 46, "PBEsol": 45}, "[1 -1 0]": {"r²SCAN": -65, "HSE06": -63, "PBEsol": -59}, "[1 0 -1]": {"r²SCAN": -149, "HSE06": -144, "PBEsol": -141}, "[0 1 1]": {"r²SCAN": 85, "HSE06": 91, "PBEsol": 84}, "[1 0 1]": {"r²SCAN": -137, "HSE06": -139, "PBEsol": -133}, "[0 1 -1]": {"r²SCAN": 119, "HSE06": 124, "PBEsol": 115}}}, "classical_rates_with_an_assumed_prefactor_of_1e13_per_s": {"at_400_°C": {"log10_of_hops_per_s": {"r²SCAN": -49.4, "HSE06": -49.9, "PBEsol": -44.7}, "factor_at_1_GPa_of_pressure": {"r²SCAN": 0.92, "HSE06": 0.94, "PBEsol": 0.94}, "range_of_the_methods_in_decades": 5.2}, "at_1000_°C": {"log10_of_hops_per_s": {"r²SCAN": -20.0, "HSE06": -20.2, "PBEsol": -17.5}, "factor_at_1_GPa_of_pressure": {"r²SCAN": 0.96, "HSE06": 0.97, "PBEsol": 0.97}, "range_of_the_methods_in_decades": 2.7}}}, "agreement_of_the_methods": "Each of the defect's volumes and slopes has 3 methods. Of the 14 that aren't close to zero, they agree on every sign, and their range is a median 6% of the largest size.", "series_in_r²SCAN": {"hydrostatic_pressure": {"volume_change_%": [-1.5, 0.0, 1.5], "pressure_GPa": [6.97, 0.0, -6.56], "lowest_form": {"mean_distance_from_As_to_its_4_nearest_C_Å": [1.789, 1.797, 1.805]}, "saddle": {"mean_distance_from_As_to_its_3_nearest_C_Å": [1.673, 1.679, 1.685]}, "barrier_eV": [8.361, 8.33, 8.298]}, "biaxial_strain_on_(0 0 1)_unless_another_is_named": {"strain_%": [-2.0, -1.0, 0.0, 1.0, 2.0], "stress_GPa": [-26.07, -12.54, 0.0, 11.62, 22.38], "volume_change_per_unit_strain": 1.78, "lowest_form": {"plane": ["(1 0 0)", "(1 0 0)", null, "(0 0 1)", "(0 0 1)"], "mean_distance_from_As_to_its_4_nearest_C_Å": [1.779, 1.788, 1.797, 1.807, 1.817]}, "saddle": {"plane": ["(1 0 0)", "(1 0 0)", null, "(0 1 0)", "(0 1 0)"], "mean_distance_from_As_to_its_3_nearest_C_Å": [1.664, 1.672, 1.679, 1.685, 1.691]}, "barrier_eV": [8.681, 8.503, 8.33, 8.229, 8.129]}, "uniaxial_stress_along_[1 1 0]_unless_another_is_named": {"strain_%": [-1.0, 0.0, 1.0], "stress_GPa": [-12.3, 0.0, 11.54], "volume_change_per_unit_strain": 0.88, "lowest_form": {"direction": ["[0 1 1]", null, "[1 -1 0]"], "mean_distance_from_As_to_its_4_nearest_C_Å": [1.793, 1.797, 1.803]}, "saddle": {"direction": ["[0 1 -1]", null, "[1 0 -1]"], "mean_distance_from_As_to_its_3_nearest_C_Å": [1.679, 1.679, 1.683]}, "barrier_eV": [8.423, 8.33, 8.314]}}, "run_times": ["r²SCAN relaxation and search for lower states of the perfect supercell, in the DFT code (256 atoms): 114 s on 8 vCPUs (AMD EPYC).", "r²SCAN relaxation and search for lower states, in the DFT code (257 atoms): 998 s on 8 vCPUs (AMD EPYC).", "r²SCAN relaxations and searches for lower states under strain of the perfect supercell, in the DFT code, 8 runs (256 atoms): 126 to 241 s each on 8 vCPUs (AMD EPYC).", "r²SCAN relaxations and searches for lower states under strain, in the DFT code (257 atoms): 1,269 s on 8 vCPUs (AMD EPYC).", "r²SCAN saddle search and search for lower states, in the DFT code (257 atoms): 1,152 s on 8 vCPUs (AMD EPYC).", "r²SCAN saddle searches and searches for lower states under strain, in the DFT code (257 atoms): 2,346 s on 8 vCPUs (AMD EPYC).", "HSE06 relaxation and search for lower states of the perfect supercell, in the DFT code (256 atoms): 571 s on 8 vCPUs (AMD EPYC).", "HSE06 relaxation and search for lower states, in the DFT code (257 atoms): 42 s on one H100.", "HSE06 saddle search and search for lower states, in the DFT code (257 atoms): 45 s on one H100.", "PBEsol relaxation and search for lower states of the perfect supercell, in the DFT code (256 atoms): 39 s on 8 vCPUs (AMD EPYC).", "PBEsol relaxation and search for lower states, in the DFT code (257 atoms): 174 s on 8 vCPUs (AMD EPYC).", "PBEsol saddle search and search for lower states, in the DFT code (257 atoms): 289 s on 8 vCPUs (Intel Xeon)."]}